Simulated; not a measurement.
{"formula": "Tl3PO4", "space_group": "P6_3", "property": "lattice thermal conductivity", "of": {"temperature_K": 300}, "method": {"name": "the phonons' Boltzmann equation with three-phonon, four-phonon and isotope scattering, and wave-like tunnelling between branches, on forces from r²SCAN", "program": "The DFT code, and phono3py 4.13, with our own scripts for the force constants, the four-phonon rates and the isotopes' scattering", "known_error": "In our test of r²SCAN near 300 K on 7 crystals with such strongly damped phonons, it was typically a factor of 1.4 from the measured value, and mostly too low. Our first tests had four-phonon rates from the quartic constants alone. With this record's method, on r²SCAN's or r²SCAN+rVV10's forces from the DFT code, 68 crystals' conductivities near 300 K lay a median of 12% above their measured values, and missed them by a factor of 1.3 on average. Most of those have no molecular ion."}, "notes": ["The crystal is taken as perfectly ordered, and any mixing of its elements on one kind of site, as in a solid solution, would usually lower the conductivity, and greatly if their masses differ widely.", "The conductivity is a mean over directions, for the perfect lattice as it is at 0 K, whether or not that survives to this temperature.", "The force constants were fitted to the forces in 86 randomly displaced supercells, with Born charges found by perturbation theory with r²SCAN.", "The strongest bonds set the cubic forces' share, which says little of a loosely held atom.", "The carriers' medians are weighted by the heat that each mode carries, and that of the free path needn't be the product of the other two. These medians follow whichever modes still carry the heat, so more scattering can raise them.", "The carriers' speed along a direction is only its part that way, and the figures that name no direction are of the mean.", "Branches are counted from the lowest at each wavevector.", "The phonons' mesh has 539 wavevectors, and a listed mode's share of the heat is that of all its equivalent wavevectors together. The modes nearest Γ also stand for the longer waves that the mesh misses, so their shares, and those of the lowest frequencies, depend on the mesh. The four-phonon rates are sampled at random, so the lifetime and share of a mode that is scattered mostly that way can be far off.", "Tunnelling between branches is in the conductivity, and is left out of the shares of the heat and of the medians.", "An element's sites are numbered in the order in which the structure lists them.", "Wavevectors q are in the reciprocal axes of the conventional cell.", "The vibrations are calculated without spin–orbit coupling, which can shift them with such heavy atoms.", "The remaining notes are on the crystal's structure and ground state.", "The gap in r²SCAN is typically 20 to 30% too narrow, by our tests.", "With spin–orbit coupling a gap in r²SCAN is usually too narrow, so it needn't be nearer the real one than the gap without."], "caution": "Some of these results are doubtful; see the notes after them.", "structure": {"cell": {"a": 8.527, "c": 5.088}, "sites": [["Tl", "6c", 0.0904, 0.3594, 0], ["P", "2b", "1/3", "2/3", 0.4871], ["O", "2b", "1/3", "2/3", 0.1794], ["O", "6c", 0.1383, 0.5374, 0.5829]], "relaxed_in": "r²SCAN", "starting_structure": "a calculated one from the Materials Project"}, "values": {"conductivity_W_per_m_K": 0.78, "conductivity_by_axis_W_per_m_K": {"a": 0.54, "b": 0.54, "c": 1.2}, "isotopically_pure_conductivity_W_per_m_K": 0.78, "conductivity_in_100_nm_grains_W_per_m_K": 0.65, "conductivity_by_axis_within_one_100_nm_grain_W_per_m_K": {"a": 0.46, "b": 0.46, "c": 1.0}, "frequency_below_which_heat_is_carried_in_100_nm_grains_cm-1": {"50%": 23, "90%": 131}, "percent_of_heat_by_the_lowest_three_branches_in_100_nm_grains": 68, "lattice_thermal_diffusivity_mm2_per_s": 0.48, "isochoric_heat_capacity_MJ_per_m3_K": 1.61, "heat_carriers": {"median_free_path_nm": null, "median_speed_km_per_s": 1.1, "median_lifetime_ps": null, "percent_of_heat_capacity_that_carries_half_the_heat": null}, "heat_carriers_along_the_best_direction": {"median_speed_km_per_s": 1.0, "median_lifetime_ps": null, "percent_of_heat_capacity_that_carries_half_the_heat": null}, "heat_carriers_along_the_worst_direction": {"median_speed_km_per_s": 0.82, "median_lifetime_ps": null, "percent_of_heat_capacity_that_carries_half_the_heat": null}, "frequency_below_which_heat_is_carried_cm-1": {"50%": 19, "90%": 65}, "percent_of_heat_by_frequency_cm-1": {"0 to 20": 51, "20 to 40": 28, "40 to 60": 10, "60 to 80": 2, "80 to 100": 0, "100 to 120": 1, "120 to 140": 1, "140 to 160": 1, "160 to 180": 0, "180 to 200": 1, "over 200": 5}, "percent_of_heat_by_branch": {"1": 26, "2": 26, "3": 22, "4": 2, "5": 2, "6": 1, "7 to 48": 21}, "modes_that_carry_the_most_heat": [{"branch": 3, "at": "q = (1/7, 0, 1/11)", "equivalent_wavevectors": 12, "frequency_cm-1": 18, "speed_km_per_s": 2.0, "lifetime_ps": null, "percent_of_heat": null}, {"branch": 3, "at": "q = (1/7, 0, 0)", "equivalent_wavevectors": 6, "frequency_cm-1": 11, "speed_km_per_s": 1.6, "lifetime_ps": null, "percent_of_heat": null}, {"branch": 2, "at": "q = (1/7, 0, 0)", "equivalent_wavevectors": 6, "frequency_cm-1": 10, "speed_km_per_s": 1.5, "lifetime_ps": null, "percent_of_heat": null}, {"branch": 3, "at": "q = (0, 0, 1/11)", "equivalent_wavevectors": 2, "frequency_cm-1": 14, "speed_km_per_s": 2.3, "lifetime_ps": null, "percent_of_heat": null}, {"branch": 1, "at": "q = (1/7, 0, 1/11)", "equivalent_wavevectors": 12, "frequency_cm-1": 8, "speed_km_per_s": 1.1, "lifetime_ps": null, "percent_of_heat": null}, {"branch": 2, "at": "q = (1/7, 0, 1/11)", "equivalent_wavevectors": 12, "frequency_cm-1": 11, "speed_km_per_s": 1.3, "lifetime_ps": null, "percent_of_heat": null}, {"branch": 1, "at": "q = (1/7, 0, 0)", "equivalent_wavevectors": 6, "frequency_cm-1": 7, "speed_km_per_s": 1.0, "lifetime_ps": null, "percent_of_heat": null}, {"branch": 1, "at": "q = (1/7, 0, 2/11)", "equivalent_wavevectors": 12, "frequency_cm-1": 16, "speed_km_per_s": 1.4, "lifetime_ps": null, "percent_of_heat": null}], "heat_capacity_weighted_anharmonic_linewidth_percent_of_frequency": 4.4, "cubic_forces_at_classical_thermal_displacements_percent_of_harmonic": 16, "four_phonon_percent_of_heat_carrying_phonons_scattering": 16, "tunnelling_percent_of_conductivity": 22}, "ground_state": {"method": "r²SCAN", "program": "dft", "energy_above_hull_meV_per_atom": 0, "magnetic_order": "none"}, "notes_on_the_results": {"notes": ["The isotopes' scattering is by Tamura's formula, with each atom's density of modes from our own sum over 20,833 wavevectors, in place of phono3py's widths.", "The four-phonon rates are our own sum of the golden rule. Beside the quartic constants, their amplitude has the cubic ones in second order, which cancel much of the quartic term where stiff bonds swing.", "Resonances, which the three-phonon rates already count, are subtracted from the four-phonon ones, and a rate that then falls below zero is set to zero.", "In a piezoelectric crystal single modes' lifetimes are sensitive to the dynamical quadrupoles, which are left out. So the listed modes have no lifetimes or shares of the heat, and only the speed is given for the carriers.", "The conductivity would be 18% higher without four-phonon scattering, and unchanged in the relaxation-time approximation.", "Our own correction for the longest sound waves, which phono3py's mesh samples poorly, gives 11% of the conductivity.", "The grains' walls are taken to scatter every phonon. The conductivity in grains includes 0.17 W/(m K) of tunnelling, which was calculated again with the walls' scattering added to the modes' widths. The values by axis within one grain include tunnelling.", "Tunnelling isn't calculated again for the mean values without four-phonon scattering and with one isotope of each element, but is held at 0.17 W/(m K).", "By the fitted force constants, the lowest optical mode at Γ is 32 cm⁻¹, moving the atoms mostly perpendicular to c, with 82% of its kinetic energy on Tl and 16% on O (14% on O2); and the lowest mode of the waves that double the cell, at M, is 15 cm⁻¹, moving the atoms mostly perpendicular to c, with 87% of its kinetic energy on Tl. Under 40 cm⁻¹ the fit can be off by tens of cm⁻¹, and can hide a weak instability. A mode can be low because its atoms are heavy, so these shares needn't show which atom is held most loosely.", "At 300 K its phonons are strongly damped. Heat then also shifts their frequencies, which is left out, and can change the value by a third or more.", "A separate calculation of its harmonic spectrum, by frozen waves, found no imaginary mode at its own wavevectors."]}, "run_times": {"this_property": ["Drawing of randomly displaced supercells: 2 s on 4 vCPUs (AMD EPYC).", "r²SCAN single point, 18 runs: from 15 s (48 atoms, 4 k-points) to 30 s (64 atoms, 3 k-points) on 4 vCPUs (AMD EPYC), summing to 6.7 min.", "r²SCAN single point, 72 runs: from 7 s (80 atoms, 2 k-points) to 22 s (80 atoms, 2×2×2 k-mesh) on 16 vCPUs, summing to 14 min.", "r²SCAN DFPT permittivity and Born charges with their ground state (16 atoms, 45 k-points, further k-points of its own for the field's response): 17 s on 16 vCPUs (AMD EPYC).", "phono3py and our own script, phonon Boltzmann transport with three-phonon scattering and randomly sampled four-phonon processes, after a fit of force constants to given forces (16 atoms, 539 three-phonon q-points): 11 min on 16 vCPUs (Intel Xeon).", "Together these used 7.2 vCPU-hours."]}}